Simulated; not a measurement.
{"formula": "Mn2NbSe6", "space_group": "C2/m", "property": "one free layer's structure and bands, and the energy to peel it off the crystal", "method": {"name": "r²SCAN+rVV10", "program": "dft", "known_error": "Layers with moments or a Hubbard U are all but untested against measurement, and in our tests of r²SCAN+rVV10 on others its exfoliation energies lay within the wide scatter of measurements for three crystals and 35% under the one measurement for a fourth, and of gapless layers only graphene has been compared, whose work function it put 0.3 eV too low."}, "notes": ["The layer's values leave out spin–orbit coupling.", "The free layer keeps the order of spins that it has within the crystal, and no other was tried.", "r²SCAN can give a metal moments that the real one lacks, so the layer's may be false, and so may the bands that it has with them.", "The shortest contact between the crystal's layers is Se–Se.", "The layer was relaxed with about 14 Å of vacuum between its images, keeping its symmetry, and wasn't tested for distortions or unstable vibrations. Its cell is converged to about 0.3% by its stress, with any steps made between relaxations in fixed cells.", "The space group and the ground state are the bulk crystal's, as are the sizes of the errors in the later notes, though their warnings about the method hold for the layer too.", "The remaining notes are on the crystal's structure and ground state.", "Without a U, r²SCAN+rVV10 can turn an insulating sulfide or selenide with moments into a metal, as r²SCAN did GaV₄S₈ in our tests, though most such metals had no gap in HSE06 either.", "r²SCAN+rVV10 can give a metal moments that are too large, or that the real one lacks, and can choose the wrong order."], "values": {"exfoliation_energy_meV_per_Å2": 22.3, "exfoliation_energy_meV_per_atom": 82, "layer_band_gap_eV": 0.0, "layer_states_at_fermi_level_per_eV_per_atom": 0.32, "layer_work_function_eV": 5.19, "layer_magnetic_order": "ferromagnetic", "layer_net_moment_μB_per_formula_unit": 6.66, "layer_thickness_between_outermost_nuclei_Å": 3.1, "layer_strain_when_freed_percent": -0.5, "layer_spacing_in_the_crystal_Å": 5.95, "shortest_contact_between_layers_Å": 3.6}, "structure": {"free_layer": {"layer_group_in_its_standard_setting": "c2/m11", "cell": {"a": 3.544, "b": 9.391, "gamma": 100.88}, "columns": ["element", "x", "y", "height_Å", "moment_within_its_sphere_μB"], "atoms": [["Mn", 0.6671, 0.3342, -0.002, 3.35], ["Mn", 0.3329, 0.6658, 0.002, 3.35], ["Nb", 0.0, 0.0, 0.0, 0.28], ["Se", 0.4399, 0.8797, -1.552, -0.05], ["Se", 0.1136, 0.2273, -1.492, -0.08], ["Se", 0.7766, 0.5532, -1.404, -0.17], ["Se", 0.2234, 0.4468, 1.404, -0.17], ["Se", 0.8864, 0.7727, 1.492, -0.08], ["Se", 0.5601, 0.1203, 1.552, -0.05]], "relaxed_in": "r²SCAN+rVV10"}, "bulk_crystal": {"cell": {"a": 13.425, "b": 3.561, "c": 8.561, "beta": 106.36}, "sites": [["Mn", "4i", 0.3322, 0, 0.6672], ["Nb", "2a", 0, 0, 0], ["Se", "4i", 0.1448, 0, 0.5235], ["Se", "4i", 0.1967, 0, 0.1415], ["Se", "4i", 0.4735, 0, 0.2061]], "relaxed_in": "r²SCAN+rVV10", "starting_structure": "a calculated one from the Alexandria database"}}, "ground_state": {"method": "r²SCAN+rVV10", "program": "dft", "energy_above_hull_meV_per_atom": 43, "magnetic_order": "ferromagnetic"}, "run_times": {"this_property": ["r²SCAN+rVV10 single point, 11 runs (9 atoms, spin-polarised): from 28 s (96 k-points, cell with vacuum) to 2.2 min (1,056 k-points) on 16 vCPUs, summing to 14 min.", "r²SCAN+rVV10 relaxation in a fixed cell, 5 runs (9 atoms, 96 k-points, spin-polarised, cell with vacuum): from 36 s to 58 s (both of those: 4 steps) on 16 vCPUs (AMD EPYC), summing to 3.6 min.", "r²SCAN+rVV10 single point with band energies (9 atoms, 96 k-points, bands at 114 k-points, spin-polarised, cell with vacuum): 59 s on 16 vCPUs (AMD EPYC).", "Together these used 5.0 vCPU-hours."]}}